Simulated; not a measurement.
{"formula": "Bi2Se3", "space_group": "Pnma", "property": "point defect", "of": {"defect": "Bi on Se's site", "site": ["Se", "4c", 0.2161, 0.25, 0.3027]}, "method": {"name": "r²SCAN+rVV10 supercell at one k-point, searched from several starting structures in PBEsol, corrected for its size, and set against HSE06's band edges", "program": "VASP 6.6.1, with our DFT code for the band edges and the permittivity, and pydefect 0.10.1 for the correction", "known_error": "This sort of defect wasn't checked systematically, but donors' levels deeper than 0.1 eV were 0.4 eV from measured ones on average, and anion vacancies' 0.6 eV; formation energies were 0.5 eV off for Schottky and Frenkel pairs, nearly all in halides, and a like calculation of neutral oxygen vacancies was 0.8 eV off."}, "notes": ["Charges from +3 to −1 were calculated, in a supercell of 60 atoms whose images lie 11.5 Å apart. There, at one mean-value k-point, away from Γ, VASP relaxed 15 defect structures with PBEsol, and then, with r²SCAN+rVV10, the best at each charge that the defect held. A relaxation stops, often at its first step in the second functional, once it is predicted to gain under 4 meV more in the first or 8 meV in the second, and that gain is counted. One that runs out of steps may have up to 50 meV left. The size correction (after Kumagai and Oba) uses a static permittivity of 19 to 109 by axis. Of three sites it is on the one that is lowest at a charge of −1, by 0.05 and 0.10 eV in PBEsol. Its other charges were started only there, and on another site its levels may differ.", "Only the nearest neighbours are listed, so longer bonds may be left out.", "The remaining notes are on the crystal's structure and ground state.", "A real form can lie above another if it is made at high pressure or temperature. DFT can also misrank two forms, as r²SCAN puts rutile above anatase, and hcp Co above bcc.", "Without spin–orbit coupling, the gap in r²SCAN+rVV10 of a compound of Pb, Bi or Po can be far wider than the real one, as it is in PbTe and Bi₂Te₃.", "With spin–orbit coupling a gap in r²SCAN+rVV10 is usually too narrow, so it needn't be nearer the real one than the gap without."], "caution": "The crystal's structure or ground state is in some doubt; see the notes after the results.", "structure": {"cell": {"a": 11.963, "b": 4.121, "c": 11.541}, "sites": [["Bi", "4c", 0.0147, 0.25, 0.171], ["Bi", "4c", 0.3449, 0.25, 0.9614], ["Se", "4c", 0.0534, 0.25, 0.633], ["Se", "4c", 0.2161, 0.25, 0.3027], ["Se", "4c", 0.3745, 0.25, 0.5531]], "relaxed_in": "r²SCAN+rVV10", "starting_structure": "a measured one from the Crystallography Open Database"}, "values": {"host_band_gap_eV": 1.53, "stable_charges": [3, 1, -1], "further_charges_may_be_stable": true, "transition_levels": [{"charges": "+3/+1", "above_valence_band_eV": 0.7, "below_conduction_band_eV": 0.83}, {"charges": "+1/-1", "above_valence_band_eV": 0.93, "below_conduction_band_eV": 0.6}], "formation_energy_with_fermi_level_at_valence_band_top_eV": {"+3": -1.32, "+2": -0.51, "+1": 0.07, "0": 1.09, "-1": 1.92}, "formation_energy_with_fermi_level_in_mid_gap_eV": 0.83, "growth_for_these_energies": {"favours_the_defect": "most", "chemical_potentials_from_elements_at_0_K_eV": {"Bi": -0.05, "Se": -0.68}, "in_equilibrium_with": ["solid Bi₈Se₉ from the Materials Project"]}, "opposite_growth": {"chemical_potentials_from_elements_at_0_K_eV": {"Bi": -1.07, "Se": 0.0}, "in_equilibrium_with": ["elemental Se"], "adds_to_formation_energy_eV": 1.69}, "capture_of_a_carrier": {"charge_before": -1, "captures": "hole", "zero_phonon_line_eV": 0.83, "relaxation_energy_eV": 0.26, "mean_phonon_energy_meV": 12, "huang_rhys_factor": 21.2, "classical_barrier_to_nonradiative_capture_eV": 0.32, "emission_peak_if_radiative_eV": 0.57, "emission_width_at_300_K_eV": 0.27}}, "ground_state": {"method": "r²SCAN+rVV10", "program": "our DFT code", "energy_above_hull_meV_per_atom": 11, "magnetic_order": "none"}, "notes_on_the_results": {"notes": ["Aligned by the mean electrostatic potential, HSE06's valence-band top lies 0.19 eV below r²SCAN+rVV10's, and its conduction-band bottom 0.08 eV above r²SCAN+rVV10's, whose gap is 1.26 eV with the supercell's settings. These values leave out spin–orbit coupling, which narrows the ground state's gap by 0.48 eV. Unless it is said below, a deep level stays put while those edges move, so its depth changes by that edge's shift.", "The level (+3/+1) takes more than one electron at once (negative U), and there the charge +2 lies 0.12 eV higher. The level (+1/−1) takes more than one electron at once, but there the charge 0 lies 0.10 eV higher, so near that a negative U isn't shown.", "At a charge of −1, it has 4 Bi at 3.01 to 3.43 Å and 1 Se at 3.51 Å, where Se had 4 Bi at 2.85 to 3.59 Å and 1 Se at 3.46 Å, and lies 0.3 Å off the site. At a charge of +1, it has 3 Se at 2.92 to 3.52 Å and 4 Bi at 3.01 to 3.54 Å, where Se had 4 Bi at 2.85 to 3.59 Å and 1 Se at 3.46 Å, and lies 0.5 Å off the site. At a charge of +3, it has 3 Se at 2.76 to 3.32 Å, where Se had 3 Bi at 2.85 Å and 1 Se at 3.46 Å (of which 3 Bi are now 3.39 to 4.06 Å away and 1 Se is now 4.06 Å away), and lies 1.0 Å off the site.", "At a charge of −1 the defect can capture a hole from the valence-band top, which frees 0.83 eV. The atoms then move, by 5.3 amu^½ Å in mass-weighted distance, and give 0.26 eV to phonons, so the emission peaks at 0.57 eV. Of that relaxation, 0.07 eV is the correction for the cell's size, mostly for the ions' polarisation beyond it. The motion and its forces are only those within the cell. By the forces that set off that motion, the phonons' mean energy is 12 meV, and so the Huang–Rhys factor is 21. That makes the band 0.13 eV wide at half its height in the cold, and 0.27 eV at 300 K. The two states' parabolas cross 0.32 eV up, which is the classical barrier to capture without light. Any error in HSE06's gap passes into these energies. This capture is at the level (0/−1), 0.83 eV above the valence-band top and 0.70 eV below the conduction-band bottom. That isn't among the levels above, since the state at a charge of 0 misses being stable by 0.10 eV where it comes nearest. In that state, with one unpaired electron and 41% of the atoms' spin on one Bi, it has 4 Bi at 3.03 to 3.45 Å and 4 Se at 3.44 to 3.69 Å, where Se had 4 Bi at 2.85 to 3.59 Å and 3 Se at 3.46 to 3.70 Å, and lies 0.4 Å off the site. Stiff modes rule the phonons' mean energy, so the Huang–Rhys factor is a lower bound. In our tests in GaN, this method's emission peaks were 0.15 to 0.9 eV too low.", "With the Fermi level less than 0.44 eV above the valence-band top its energy is below zero, so it would form until it had pushed the Fermi level back.", "The remaining notes are on the crystal's structure and ground state.", "The crystal lies 11 meV per atom above another structure of this formula, a measured one (COD 9011965) in space group R-3m.", "The ground state's band edges weren't searched for again with spin–orbit coupling, so its gap with that may be too wide."]}, "run_times": {"this_property": ["Our DFT code, r²SCAN single point (20 atoms, 20 k-points): 21 s on 4 vCPUs (AMD EPYC).", "Our DFT code, r²SCAN single point (20 atoms, 84 k-points): 16 s on 16 vCPUs (AMD EPYC).", "Our DFT code, r²SCAN single point with band energies, 4 runs (20 atoms, 20 k-points): from 13 s (bands at 22 k-points) to 20 s (bands at 55 k-points) on 16 vCPUs (AMD EPYC), summing to 68 s.", "Our DFT code, r²SCAN single point with band energies (20 atoms, 32 k-points, bands at 4 k-points): 22 s on 4 vCPUs (AMD EPYC).", "Our DFT code, HSE06 single point with band energies (20 atoms, 32 k-points, bands at 5 k-points): 4.8 min on 32 vCPUs (AMD EPYC).", "Our DFT code, r²SCAN DFPT Γ-point phonons, permittivity and Born charges with their ground state (20 atoms, 40 k-points, further k-points of its own for the field's response): 4.8 min on 16 vCPUs (AMD EPYC).", "pydefect, finite-size charge corrections, 17 runs: 2 to 3 s each on 4 vCPUs, summing to 39 s.", "Its runs, timed or not, include those on the perfect crystal, and any on an element, but not those behind its hull of competing phases."]}}